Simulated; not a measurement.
{"material": "amorphous SiO₂/largely crystalline HfO₂ with an oxide layer of 50% Al and 50% Dy, at 3.6×10¹⁴ cations/cm²", "family": "thinner and thicker dipole layers between amorphous silica and largely crystalline hafnia", "design": {"dopant": "Al", "codopant": "Dy", "share": 50, "cations": 4}, "added_cations_1e14_per_cm2": {"Al": 1.81, "Dy": 1.81}, "method": "Learned potentials made this structure. NEP89 quenched the two films, and PET-MAD relaxed them, and then, with every mass set to 25 u, melted the middle of the stack at 5000 K, held it at 3200 K for 4.5 ps, cooled it to 1400 K in 9 ps and then to 100 K, and relaxed it. r²SCAN in our DFT code at 500 eV (PAW, Γ point, dipole correction) then relaxed it for up to 12 steps, towards 0.12 eV/Å. Atoms tagged 0 stayed where the potentials put them, and those tagged 2 moved as one body. The undoped stacks' and crystalline oxides' values were calculated beforehand in our DFT code, with the same PAW files. A threshold shift is the vacuum step of a blank, which is the same stack with a layer of HfO₂, less this stack's. The learned potential is poor for open 4f shells, so it melted Y in place of Dy, and only the DFT relaxation tells the two apart. There Dy is trivalent, with its 4f electrons held in the core, so their levels are left out of the gap. The blank's layer has as many cations as this one. What HSE06 adds to the blank is taken from a blank with eight. No cell was tested for whether bonds still join the silica to the hafnia.", "check_against_measurements": "At this dose the method failed its check. With La, Al and Y, mean shifts from the blank were 0.165 V off, where predicting no shift gives 0.166, though the three came out in the measured order. From the stack with no layer, which wasn't the check's zero, they were 0.05 V off. The measured values were interpolated or scaled from other doses, and the other elements and quantities are unchecked at this one. Measured with Al alone, in other stacks: +40 mV for each 10¹⁴/cm² (Suarez-Segovia et al., IEEE Electron Device Letters), and +0.12 V for 0.56 nm of its oxide (Zheng et al., IEEE Transactions on Electron Devices, 2022). Measured with Dy alone, in other stacks: about −0.25 V from a 1 nm cap, of which an unknown share reached the interface (Van Elshocht et al., Journal of Vacuum Science and Technology B 27, 209, 2009).", "limits": "There is no silicon channel, gate metal or fixed charge, and the layer was put at the interface by hand. The potentials have no explicit long-range electrostatics. PET-MAD's energies favour large dipoles more than r²SCAN's do, so it probably exaggerates differences between layers. The slab's free faces can set its gap. The melt's height is fixed by an assumed volume for each oxide, which the added thickness mostly repeats.", "note": "This is one small glass. Its step scatters from glass to glass by 0.6 to 1.2 V, depending on the layer, so only the mean of many is a prediction. A state's shares are as our DFT code divides it among the atoms, and another division would give other shares.", "caution": "Some of these results are doubtful; see the notes after them.", "zero_of_the_shifts": "The blank only adds HfO₂ to HfO₂, which should shift nothing, yet its vacuum step lies 0.21 ± 0.05 V from that of the stack with no layer, for an unknown cause. So the zero of these shifts is unsure by about that much, and those from the blank were mostly more negative than the measured ones. This layer's mean shift is negative from the blank and positive from the stack with no layer, so the calculation doesn't show which way it moves a threshold.", "threshold_shift_of_all_cells_V": {"mean": -0.112, "standard_error": 0.088, "cells": 124, "mean_from_the_stack_with_no_layer": 0.103}, "r2SCAN": {"vacuum_step_hafnia_less_silica_eV": -2.962, "slab_gap_eV": 3.054, "highest_filled_state_shares": {"O": 0.95, "Si": 0.03, "Hf": 0.01, "Al": 0.01, "Dy": 0.01}, "lowest_empty_state_shares": {"O": 0.39, "Si": 0.0, "Hf": 0.61, "Al": 0.0, "Dy": 0.0}, "threshold_shift_V": 2.449, "largest_force_left_eV_per_angstrom": 0.101, "dopants": {"Al": {"effective_coordination_number": 3.89, "oxygen_bond_angstrom": 1.765, "share_of_its_oxygens_on_Si": 0.75, "share_of_its_oxygens_on_Hf": 0.25}, "Dy": {"effective_coordination_number": 4.59, "oxygen_bond_angstrom": 2.252, "share_of_its_oxygens_on_Si": 0.5, "share_of_its_oxygens_on_Hf": 0.5}}, "Si_O_Si_bridges": 42, "oxygens_on_one_Si": 12, "O_O_bonds": 0}, "structure_from_the_learned_potentials": {"cell_angstrom": [10.5, 10.5, 28.0], "elements": "O O O Si O O Si O O Si Si Si O O Si Si O Si O Si O Si Si Si O O Si O Si O O O Si Si O O Si O O Si O O Si O O O O O O O O O O Si O Si Si O O Si O O O O O O O O Si O O O O Hf Hf O O O O O O O O Hf Hf O O Hf O O O Hf O O O O Hf Hf O O O O Hf O Hf O O O Hf O Hf Hf O O O O O Hf Hf Hf O O O Hf Hf O O Hf O Hf O O O Hf O Hf O O O O Hf O Hf O Al O O Dy O O O O Al Dy", "tags": "0110111100111100010000100000110111010111101111010000110011100111100010102121122122212112121111111122221112222122121112211221221112222211211222111111111111", "positions_angstrom": [[9.99, 1.163, 5.497], [6.767, 1.365, 11.026], [4.518, 0.238, 13.559], [6.334, 0.602, 7.287], [10.117, 8.276, 9.463], [6.7, 6.561, 12.52], [6.985, 2.923, 11.469], [0.329, 9.492, 11.496], [8.33, 4.993, 7.99], [7.31, 4.896, 9.254], [10.481, 1.786, 9.422], [4.31, 8.55, 10.02], [8.156, 9.595, 10.793], [0.163, 2.933, 10.602], [10.016, 8.405, 7.878], [2.273, 7.023, 7.107], [2.165, 5.665, 6.209], [8.035, 6.352, 11.613], [5.89, 4.426, 8.573], [10.462, 2.546, 6.286], [2.137, 4.033, 8.278], [7.879, 7.685, 6.064], [4.027, 3.468, 11.64], [8.198, 4.75, 6.373], [9.816, 9.944, 7.377], [5.176, 10.099, 6.735], [4.969, 8.501, 6.957], [7.59, 0.715, 6.269], [8.607, 2.605, 14.182], [7.428, 6.254, 10.094], [8.616, 7.689, 7.501], [5.64, 3.748, 11.791], [0.047, 4.411, 11.36], [9.524, 8.751, 10.899], [2.608, 6.528, 8.632], [7.696, 3.632, 10.187], [9.007, 10.452, 6.052], [0.711, 4.037, 12.813], [3.346, 4.52, 10.566], [7.667, 0.432, 10.054], [2.429, 0.197, 11.95], [3.49, 7.952, 6.513], [5.046, 6.874, 12.444], [9.08, 7.557, 11.864], [9.025, 1.209, 9.701], [3.998, 1.996, 10.998], [8.546, 9.016, 5.3], [9.128, 5.117, 11.725], [6.987, 0.029, 8.652], [0.841, 7.789, 7.156], [8.214, 6.169, 5.53], [1.482, 3.083, 5.926], [4.609, 7.216, 10.899], [4.328, 9.35, 14.37], [6.249, 7.796, 6.219], [5.566, 3.624, 7.174], [2.303, 5.133, 9.494], [4.557, 8.152, 13.309], [1.136, 0.664, 9.659], [2.477, 4.132, 6.694], [10.492, 2.224, 7.869], [7.906, 2.966, 12.762], [4.955, 9.824, 10.737], [2.664, 8.951, 9.962], [3.276, 3.223, 13.101], [5.664, 2.043, 7.487], [4.088, 3.887, 6.546], [4.992, 8.235, 8.546], [1.667, 10.01, 10.696], [6.736, 4.058, 6.126], [0.92, 5.366, 10.364], [9.41, 3.754, 5.943], [3.716, 0.458, 20.686], [9.219, 0.579, 18.488], [2.304, 5.715, 21.171], [2.849, 0.626, 17.019], [2.648, 9.23, 18.914], [8.924, 2.216, 22.65], [8.926, 9.212, 22.652], [2.547, 5.808, 19.073], [1.188, 0.465, 20.886], [6.44, 3.966, 20.886], [0.867, 9.216, 22.698], [6.398, 5.621, 16.969], [10.22, 0.464, 22.278], [1.379, 2.734, 15.211], [5.535, 9.082, 15.462], [2.305, 9.214, 21.171], [5.265, 9.018, 18.522], [8.925, 5.716, 22.653], [9.277, 3.952, 14.862], [8.96, 3.982, 18.616], [2.843, 9.299, 15.142], [10.281, 2.501, 18.176], [5.085, 5.759, 18.5], [7.851, 2.159, 18.962], [3.962, 7.466, 18.675], [6.628, 2.24, 16.979], [8.968, 7.459, 20.693], [3.674, 9.212, 22.644], [8.968, 0.46, 20.695], [0.866, 2.216, 22.699], [1.871, 9.268, 16.906], [5.474, 0.602, 17.106], [1.437, 5.958, 17.254], [6.44, 0.467, 20.885], [3.715, 3.962, 20.688], [1.187, 3.965, 20.883], [4.968, 7.465, 22.273], [7.7, 4.064, 17.105], [7.556, 9.216, 21.178], [2.303, 2.216, 21.17], [7.557, 7.42, 17.076], [6.114, 2.215, 22.699], [5.281, 6.03, 15.54], [0.295, 7.836, 17.422], [10.221, 5.49, 18.192], [4.967, 0.464, 22.271], [10.22, 3.964, 22.277], [1.482, 2.108, 17.143], [2.572, 2.179, 19.02], [1.19, 7.464, 20.885], [6.441, 7.466, 20.888], [3.959, 3.903, 18.55], [4.968, 3.964, 22.272], [6.115, 5.714, 22.7], [9.825, 1.59, 13.824], [6.604, 9.374, 17.014], [2.413, 4.027, 17.234], [7.555, 2.216, 21.178], [3.673, 2.213, 22.641], [3.675, 5.716, 22.642], [0.868, 5.714, 22.697], [10.22, 7.464, 22.277], [5.124, 2.301, 18.908], [9.045, 7.343, 18.478], [3.717, 7.46, 20.686], [5.121, 3.693, 16.755], [8.295, 9.212, 18.954], [8.965, 3.963, 20.695], [7.555, 5.716, 21.18], [6.114, 9.217, 22.699], [4.112, 0.572, 18.598], [7.986, 0.388, 16.995], [4.249, 0.481, 11.827], [2.872, 7.397, 17.014], [1.41, 5.489, 15.299], [3.731, 4.693, 14.76], [7.368, 2.182, 15.173], [4.209, 5.626, 12.974], [0.38, 0.161, 17.377], [7.841, 5.748, 19.098], [0.449, 4.205, 14.574], [1.375, 1.812, 13.136]]}, "structure_after_r2SCAN": {"cell_angstrom": [10.5, 10.5, 28.0], "elements": "O O O Si O O Si O O Si Si Si O O Si Si O Si O Si O Si Si Si O O Si O Si O O O Si Si O O Si O O Si O O Si O O O O O O O O O O Si O Si Si O O Si O O O O O O O O Si O O O O Hf Hf O O O O O O O O Hf Hf O O Hf O O O Hf O O O O Hf Hf O O O O Hf O Hf O O O Hf O Hf Hf O O O O O Hf Hf Hf O O O Hf Hf O O Hf O Hf O O O Hf O Hf O O O O Hf O Hf O Al O O Dy O O O O Al Dy", "tags": "0110111100111100010000100000110111010111101111010000110011100111100010102121122122212112121111111122221112222122121112211221221112222211211222111111111111", "positions_angstrom": [[9.99, 1.163, 5.497], [6.77, 1.375, 10.999], [4.834, 0.427, 13.368], [6.334, 0.602, 7.287], [10.139, 8.304, 9.464], [6.831, 6.563, 12.527], [7.075, 2.926, 11.415], [0.397, 9.512, 11.51], [8.33, 4.993, 7.99], [7.31, 4.896, 9.254], [10.514, 1.778, 9.415], [4.356, 8.585, 9.999], [8.198, 9.609, 10.821], [0.246, 2.921, 10.61], [10.016, 8.405, 7.878], [2.273, 7.023, 7.107], [2.165, 5.665, 6.209], [8.132, 6.356, 11.584], [5.89, 4.426, 8.573], [10.462, 2.546, 6.286], [2.137, 4.033, 8.278], [7.879, 7.685, 6.064], [4.129, 3.562, 11.556], [8.198, 4.75, 6.373], [9.816, 9.944, 7.377], [5.176, 10.099, 6.735], [4.969, 8.501, 6.957], [7.59, 0.715, 6.269], [8.894, 2.777, 14.031], [7.464, 6.25, 10.097], [8.616, 7.689, 7.501], [5.743, 3.785, 11.738], [0.121, 4.442, 11.284], [9.584, 8.783, 10.905], [2.608, 6.528, 8.632], [7.765, 3.618, 10.128], [9.007, 10.452, 6.052], [0.94, 4.184, 12.674], [3.406, 4.628, 10.543], [7.692, 0.423, 10.042], [2.563, 0.222, 11.916], [3.49, 7.952, 6.513], [5.212, 6.966, 12.407], [9.169, 7.563, 11.85], [9.06, 1.208, 9.734], [3.984, 2.103, 10.904], [8.546, 9.016, 5.3], [9.206, 5.114, 11.688], [6.987, 0.029, 8.652], [0.841, 7.789, 7.156], [8.214, 6.169, 5.53], [1.482, 3.083, 5.926], [4.75, 7.287, 10.881], [4.703, 9.561, 14.208], [6.249, 7.796, 6.219], [5.566, 3.624, 7.174], [2.327, 5.148, 9.458], [4.851, 8.301, 13.234], [1.18, 0.667, 9.669], [2.477, 4.132, 6.694], [10.492, 2.224, 7.869], [8.056, 2.972, 12.656], [5.01, 9.901, 10.616], [2.707, 8.936, 9.982], [3.467, 3.331, 13.055], [5.664, 2.043, 7.487], [4.088, 3.887, 6.546], [4.992, 8.235, 8.546], [1.736, 10.02, 10.704], [6.736, 4.058, 6.126], [0.924, 5.393, 10.26], [9.41, 3.754, 5.943], [4.39, 0.734, 20.5], [9.769, 0.846, 18.301], [2.977, 5.991, 20.984], [3.387, 0.892, 16.84], [3.249, 9.504, 18.747], [9.598, 2.493, 22.464], [9.6, 9.488, 22.465], [3.16, 6.038, 18.879], [1.862, 0.742, 20.699], [7.113, 4.243, 20.7], [1.54, 9.492, 22.511], [6.915, 5.865, 16.636], [10.894, 0.741, 22.092], [1.662, 2.936, 15.089], [5.947, 9.335, 15.278], [2.978, 9.491, 20.985], [5.853, 9.246, 18.298], [9.599, 5.993, 22.467], [9.556, 4.176, 14.61], [9.52, 4.269, 18.428], [3.236, 9.534, 14.995], [10.835, 2.776, 18.008], [5.687, 6.053, 18.233], [8.435, 2.434, 18.811], [4.547, 7.717, 18.468], [7.148, 2.501, 16.929], [9.641, 7.736, 20.507], [4.348, 9.489, 22.458], [9.642, 0.737, 20.508], [1.54, 2.492, 22.512], [2.377, 9.52, 16.763], [6.01, 0.846, 16.931], [1.98, 6.212, 17.051], [7.114, 0.744, 20.699], [4.388, 4.238, 20.501], [1.86, 4.241, 20.696], [5.641, 7.741, 22.086], [8.235, 4.321, 16.95], [8.23, 9.492, 20.992], [2.976, 2.492, 20.984], [8.076, 7.678, 16.855], [6.788, 2.492, 22.513], [5.708, 6.18, 15.281], [0.834, 8.1, 17.242], [10.784, 5.758, 17.99], [5.641, 0.74, 22.085], [10.894, 4.241, 22.09], [2.011, 2.365, 16.975], [3.173, 2.477, 18.836], [1.863, 7.741, 20.698], [7.115, 7.743, 20.701], [4.538, 4.186, 18.347], [5.641, 4.241, 22.085], [6.788, 5.991, 22.513], [10.1, 1.75, 13.708], [7.117, 9.631, 16.75], [3.007, 4.288, 16.987], [8.228, 2.492, 20.991], [4.346, 2.49, 22.455], [4.348, 5.993, 22.456], [1.541, 5.99, 22.511], [10.894, 7.74, 22.09], [5.706, 2.566, 18.721], [9.578, 7.614, 18.258], [4.39, 7.737, 20.5], [5.658, 3.944, 16.593], [8.887, 9.471, 18.798], [9.639, 4.24, 20.508], [8.229, 5.992, 20.993], [6.788, 9.494, 22.512], [4.663, 0.83, 18.397], [8.527, 0.635, 16.837], [4.377, 0.591, 11.678], [3.409, 7.655, 16.841], [1.743, 5.66, 15.164], [4.1, 4.726, 14.683], [7.724, 2.374, 15.087], [4.304, 5.774, 12.934], [0.927, 0.439, 17.229], [8.449, 6.028, 18.934], [0.753, 4.399, 14.425], [1.589, 1.98, 12.934]]}, "notes_on_the_results": {"known_limit": "Where our DFT code holds a lanthanide's 4f shell in the core, it uses pslibrary's PAW files with an added f projector. That projector was set by agreement with VASP, so a repeat in VASP isn't wholly independent. "}, "run_times": ["melt and quench of 2 cells with the learned potential PET-MAD, 64 runs (154 atoms): 1,965 to 4,939 s each on 4 vCPUs (AMD EPYC, Intel Xeon).", "r²SCAN relaxation in our DFT code, 126 runs (154 atoms): 100 to 594 s each on 16 vCPUs (AMD EPYC, Intel Xeon).", "HSE06 single point in our DFT code, 4 runs (154 atoms): 413 to 609 s each on 16 vCPUs (AMD EPYC)."]}